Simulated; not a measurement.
{"formula": "Ag3(AsO4)2", "space_group": "P-1", "property": "magnetic ground state among collinear orders", "method": {"name": "r²SCAN", "program": "dft", "known_error": "On oxides and halides that come out as metals without a U in our tests, it told rightly whether a magnet has a net moment or is an antiferromagnet in 25 of 44, and gave moments to 32 of 38 that have no magnetic order. Its competing phases and elements may have used any of our builds. Put on one zero, their energies agreed within 0.13 meV per atom in nine of ten, but about one magnetic run in fifty ended in another state."}, "notes": ["The moments are spins alone, and a site's is that within a sphere whose radius is about 0.4 of its atom's shortest bond.", "A label such as Ag1 counts that element's sites, in the structure's order.", "Without a U, r²SCAN can turn an insulating oxide or halide with moments into a metal.", "r²SCAN can give a metal moments that are too large, or that the real one lacks, and can choose the wrong order."], "caution": "Some of these results are doubtful; see the notes after them.", "structure": {"cell": {"a": 5.012, "b": 5.919, "c": 6.826, "alpha": 73.35, "beta": 83.82, "gamma": 69.9}, "sites": [["Ag", "1a", 0, 0, 0], ["Ag", "2i", 0.276, 0.2434, 0.3229], ["As", "2i", 0.3778, 0.3307, 0.7804], ["O", "2i", 0.2052, 0.6266, 0.6639], ["O", "2i", 0.2301, 0.22, 0.0155], ["O", "2i", 0.291, 0.6805, 0.1683], ["O", "2i", 0.3681, 0.1298, 0.6482]], "relaxed_in": "r²SCAN", "starting_structure": "a calculated one from the Open Quantum Materials Database"}, "values": {"magnetic_order": "ferromagnetic", "kind_of_order_is_decided_in_this_method": true, "net_moment_μB_per_formula_unit": 1.0, "magnetisation_T": 0.064, "site_moments_μB": {"Ag1": -0.09, "Ag2": 0.3, "O1": 0.06, "O2": 0.04, "O4": 0.13}, "spin_polarisation_at_fermi_level_percent": -98, "whole_band_gap_of_the_insulating_spin_eV": 0.41, "list_of_orders": [{"order": "parallel spins", "energy_meV_per_magnetic_atom": 0}, {"order": "spins opposed in none of the Ag2–Ag2 pairs at 3.45 Å, all at 4.44 Å, none at 4.67 Å and all at 5.05 Å", "energy_meV_per_magnetic_atom": 11.2}, {"order": "spins opposed in none of the Ag2–Ag2 pairs at 3.45 Å, none at 4.44 Å, all at 4.67 Å and all at 5.05 Å", "energy_meV_per_magnetic_atom": 11.8}, {"order": "spins opposed in half of the Ag2–Ag2 pairs at 3.45 Å, half at 4.44 Å, none at 4.67 Å and half at 5.05 Å", "energy_meV_per_magnetic_atom": 15.6}, {"order": "spins opposed in all of the Ag2–Ag2 pairs at 3.45 Å, none at 4.44 Å, none at 4.67 Å and none at 5.05 Å", "energy_meV_per_magnetic_atom": 24}]}, "ground_state": {"method": "r²SCAN", "program": "dft", "energy_above_hull_meV_per_atom": 40}, "notes_on_the_results": {"notes": ["By their coarse meshes of k-points, the list's energies can be several meV off.", "The polarisation is averaged over about 0.1 eV, and is negative since it favours the minority spin.", "This is the lowest state found from 17 collinear starts. The list's distances and energies, per magnetic atom, are from rougher runs with fewer k-points, on the structure relaxed from parallel spins. With the two compared states relaxed and with the full k-points, the best other state lies 9.2 meV per magnetic atom higher. The list leaves out further states, from +15.7 up. The atoms that count as magnetic here are 2/3 of the Ag.", "It is a half-metal, with its gap in the majority spin."]}}